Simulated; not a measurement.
{"formula": "PbVOF5", "space_group": "Pbcm", "property": "band gap", "method": {"name": "HSE06, without phonons or spin–orbit coupling, but for the values that name the coupling", "program": "dft", "known_error": "In our tests on 25 oxides of early transition metals to which it gave 2 to 4 eV, HSE06 missed the measured gap, mostly an edge of absorption, by 0.4 eV on average, and was usually too wide."}, "notes": ["The change that spin–orbit coupling makes to the gap is from HSE06 made self-consistent with it.", "In our tests on five halides of Tl or Pb, HSE06's gap with the coupling was 0.4 to 1.0 eV narrower than the measured one."], "values": {"band_gap_eV": 3.65, "gap_type": "direct", "valence_top_at": "Γ", "conduction_bottom_at": "Γ", "least_direct_gap_eV": 3.65, "band_gap_with_spin_orbit_eV": 3.63, "least_direct_gap_with_spin_orbit_eV": 3.63}, "structure": {"cell": {"a": 4.858, "b": 9.795, "c": 9.361}, "sites": [["Pb", "4c", 0.029, 0.25, 0], ["V", "4d", 0.4043, 0.5485, 0.25], ["O", "4d", 0.3486, 0.9459, 0.25], ["F", "4d", 0.0581, 0.6857, 0.25], ["F", "8e", 0.1915, 0.0314, 0.6106], ["F", "8e", 0.479, 0.1695, 0.1128]], "relaxed_in": "r²SCAN", "starting_structure": "a calculated one from the Materials Project"}, "ground_state": {"method": "r²SCAN", "program": "dft", "energy_above_hull_meV_per_atom": 0, "band_gap_eV": 2.35, "band_gap_with_spin_orbit_eV": 2.34, "magnetic_order": "none"}, "run_times": {"this_property": ["HSE06 single point with band energies (32 atoms, 45 k-points, bands at 7 k-points): 49 s on 16 vCPUs (AMD EPYC).", "HSE06 single point (32 atoms, 8 k-points): 19 s on 16 vCPUs (AMD EPYC).", "HSE06+SOC single point (32 atoms, 8 k-points): 1.8 min on 16 vCPUs (AMD EPYC).", "Together these used 47 vCPU-minutes."]}}